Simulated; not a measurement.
{"formula": "La8Rh5Pd", "space_group": "I-4", "property": "electric field gradients and quadrupole couplings", "method": {"name": "r²SCAN", "program": "our DFT code", "known_error": "In our tests on 74 crystals, 83 quadrupole couplings of various elements lay typically 10% from the measured ones, and within 25% four times in five, though small ones can be far off."}, "notes": ["The gradients are for atoms at rest. Vzz is the tensor's principal value of largest size. A coupling is the size of eQVzz/h, for the isotope's tabulated quadrupole moment Q (Stone, IAEA, INDC(NDS)-0833, 2021). A site's number counts its element's sites in the structure's order.", "The gradient at Pd is what is left of large parts that cancel. In our repeats of gradients over 0.3 × 10²¹ V/m² that passed our other checks, our DFT code's and VASP's sizes differed by over a quarter at 3 of 36 sites of Pd and 12 of 55 of Pt."], "caution": "Some of these results are doubtful; see the notes after them.", "structure": {"cell": {"a": 9.07, "c": 8.939}, "sites": [["La", "8g", 0.0523, 0.3011, 0.9268], ["La", "8g", 0.0571, 0.1903, 0.325], ["Rh", "2a", 0, 0, 0], ["Rh", "8g", 0.1291, 0.2471, 0.6239], ["Pd", "2c", 0, 0.5, 0.25]], "relaxed_in": "r²SCAN", "starting_structure": "a calculated one from the Alexandria database"}, "values": {"sites": {"La1": {"Vzz_1e21_V_per_m2": -4.99, "asymmetry": 0.31, "Vzz_axis": "at 61° to its shortest bond (to Rh)", "isotope": "139La", "quadrupole_coupling_size_MHz": 24.9, "highest_NQR_line_MHz": 5.28}, "La2": {"Vzz_1e21_V_per_m2": -6.02, "asymmetry": 0.21, "Vzz_axis": "at 65° to its shortest bond (to Rh)", "isotope": "139La", "quadrupole_coupling_size_MHz": 30.0, "highest_NQR_line_MHz": 6.4}, "Rh1": {"Vzz_1e21_V_per_m2": -12.5, "asymmetry": 0.0}, "Rh2": {"Vzz_1e21_V_per_m2": -13.5, "asymmetry": 0.17}, "Pd": {"Vzz_1e21_V_per_m2": -11.1, "asymmetry": 0.0, "isotope": "105Pd", "quadrupole_coupling_size_MHz": 177, "highest_NQR_line_MHz": 53.1}}}, "ground_state": {"method": "r²SCAN", "program": "our DFT code", "energy_above_hull_meV_per_atom": 0, "magnetic_order": "none"}, "notes_on_the_results": {"notes": ["At Rh1, Rh2 and Pd, a coarser mesh of k-points may change the gradient by up to a quarter, or by 0.04 × 10²¹ V/m² where it is small."]}, "run_times": {"this_property": ["Our DFT code, r²SCAN single point with electric field gradients, 2 runs (14 atoms): 20 s (256 k-points) and 29 s (500 k-points) on 16 vCPUs (AMD EPYC)."]}}